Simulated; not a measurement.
{"formula": "Y6ScIn", "space_group": "P4/mmm", "property": "relaxed structure and formation energy", "method": {"name": "r²SCAN", "program": "dft", "known_error": "On alloys and other crystals with few anions or none in our tests, it missed measured formation enthalpies by 0.05 eV per atom and volumes by 1.5% on average. Its competing phases and elements may have used any of our builds. Put on one zero, their energies agreed within 0.13 meV per atom in nine of ten, but about one magnetic run in fifty ended in another state."}, "notes": ["A learned potential took the relaxation's first steps, and DFT finished it. No distortion of lower symmetry was looked for, except any that an order of spins or orbitals brings, so the crystal may be unstable against one.", "The hull is built from a list of measured and predicted phases of these elements, in the same method. Most of those were relaxed by a learned potential and then loosely by DFT, which in a few left the potential's cell as it was.", "In our tests the cohesive energies of 22 transition metals missed by 0.4 eV per atom on average, and a compound carries its elements' errors in proportion.", "The states at the Fermi level are averaged over about 0.1 eV.", "A label such as Y1 counts that element's sites, in the structure's order.", "The formation energy is relative to hcp Y (ferromagnetic in r²SCAN, unlike the real metal; the moments lower that metal by about 40 meV per Y atom), hcp Sc (ferromagnetic in r²SCAN, unlike the real metal; the moments lower that metal by about 40 meV per Sc atom) and tetragonal In.", "Our list of phases has no other structure of this formula, so none was compared.", "r²SCAN can give a metal moments that are too large, or that the real one lacks, and can choose the wrong order."], "values": {"formation_energy_eV_per_atom": -0.123, "energy_above_hull_meV_per_atom": 64, "cohesive_energy_eV_per_atom": 4.02, "band_gap_eV": 0.0, "states_at_fermi_level_per_eV_per_atom": 0.83, "unenhanced_sommerfeld_coefficient_mJ_per_K2_per_mol_of_atoms": 1.96, "density_g_per_cm3": 4.77, "volume_Å3_per_atom": 30.16, "magnetic_order": "antiferromagnetic", "kind_of_order_is_decided_in_this_method": true, "net_moment_μB_per_formula_unit": 0.0, "dimensions_of_bonding": 3, "is_polar": false, "nearest_neighbours_Å": {"Y–In": 3.48, "Y–Sc": 3.48, "Y–Y": 3.48}, "neighbours": {"Y1": "4 Sc at 3.48 Å and 8 Y at 3.52 Å [cuboctahedron]", "Y2": "8 Y at 3.48 Å and 4 In at 3.48 Å [cuboctahedron]", "Y3": "8 Y (6 at 3.48 and 2 at 3.52 Å), 2 In at 3.48 Å and 2 Sc at 3.52 Å [cuboctahedron]", "Sc": "12 Y (4 at 3.48 and 8 at 3.52 Å) [cuboctahedron]", "In": "12 Y at 3.48 Å [cuboctahedron]"}, "lowest_mixture_of_other_formulas": [{"formula": "Y", "share_of_atoms": 0.583}, {"formula": "Y2In", "space_group": "P6_3/mmc", "share_of_atoms": 0.25, "formation_energy_eV_per_atom": -0.495, "structure_is_from": "the Materials Project"}, {"formula": "Sc3In", "space_group": "P6_3/mmc", "share_of_atoms": 0.167, "formation_energy_eV_per_atom": -0.382, "structure_is_from": "the Materials Project"}], "energy_above_that_mixture_meV_per_atom": 64}, "structure": {"cell": {"a": 4.927, "c": 9.937}, "sites": [["Y", "1a", 0, 0, 0], ["Y", "1b", 0, 0, 0.5], ["Y", "4i", 0, 0.5, 0.2532], ["Sc", "1c", 0.5, 0.5, 0], ["In", "1d", 0.5, 0.5, 0.5]], "relaxed_in": "r²SCAN", "before_relaxation": {"source": "a calculated one from the Alexandria database", "space_group": "P4/mmm", "cell": {"a": 4.884, "c": 9.957}, "sites": [["Y", "1a", 0, 0, 0], ["Y", "1b", 0, 0, 0.5], ["Y", "4i", 0, 0.5, 0.2516], ["Sc", "1c", 0.5, 0.5, 0], ["In", "1d", 0.5, 0.5, 0.5]]}}, "notes_on_the_results": {"notes": ["The relaxed crystal is itself among the listed phases, one from Alexandria."]}, "run_times": {"relaxation_and_ground_state": ["The learned potential PET-MAD, first guess at the structure, which DFT may not use (8 atoms): 16 s on 4 vCPUs (AMD EPYC).", "r²SCAN single point, 10 runs (8 atoms): from 10 s (192 k-points, light settings) to 79 s (192 k-points, spin-polarised, light settings) on 4 vCPUs (AMD EPYC), summing to 6.5 min.", "r²SCAN single point, 6 runs (16 atoms, spin-polarised): from 31 s (98 k-points, light settings) to 71 s (128 k-points, light settings) on 16 vCPUs (AMD EPYC), summing to 4.3 min.", "r²SCAN relaxation, 2 runs (spin-polarised, 4 steps): 33 s (8 atoms, 192 k-points) and 36 s (16 atoms, 100 k-points) on 16 vCPUs (AMD EPYC).", "r²SCAN single point, 3 runs (16 atoms, 96 k-points, spin-polarised, light settings): 67 s to 3.2 min each on 16 vCPUs (AMD EPYC), summing to 6.3 min.", "r²SCAN single point with band energies (16 atoms, 200 k-points, bands at 60 k-points, spin-polarised): 44 s on 16 vCPUs (AMD EPYC).", "Together these used 3.8 vCPU-hours."]}}